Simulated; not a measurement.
{"formula": "Au2SnBi", "space_group": "R-3m", "property": "orbital make-up of the electronic states", "method": {"name": "r²SCAN, with Löwdin's projections of the states", "program": "our DFT code", "known_error": "In our tests on 61 crystals, our DFT code and VASP agreed within 0.05 eV on a centre and 1 point on a share nine times in ten, but another choice of orbitals often changes a share by 10 to 60% of itself, and typically moves a centre by 0.1 eV, or by 0.3 for an early metal's d and 0.7 for a metal's p."}, "notes": ["Our DFT code projects the states on free atoms' orbitals, made orthogonal by Löwdin's method, and our own script averages over energy, so counts and shares are approximate.", "A shell's centre is the mean energy of the middle 80% of its filled states, over all its element's atoms, and its marks are the means around their 10% and 90% points. Its count includes its share of the bonds, so a formally empty shell has one too.", "Energies are from the Fermi level, and states are counted down to −12 eV, or −17 for Sn 5s, Sn 5p, Bi 6s and Bi 6p. A shell may have gaps between its marks, so its centre is a mean and needn't be a level. Weight in a distant band can pull a mark far out, and the centre too.", "Densities of states are of both spins, and are converged to about 5%, except beside narrow peaks and in dips. Those at the Fermi level are averaged over about 0.1 eV, so beside a steep edge they take in its tail.", "The rest of the states lies in shells that aren't named, such as most elements' outer s, or in no orbital, as between the atoms. Most metals' empty p shells aren't projected on, so their neighbours' counts and shares take in part of that weight.", "These states are calculated without spin–orbit coupling, which would split Au 5d, Bi 6p and Sn 5p."], "structure": {"cell": {"a": 4.114, "c": 19.795}, "sites": [["Au", "6c", 0, 0, 0.2561], ["Sn", "3a", 0, 0, 0], ["Bi", "3b", 0, 0, 0.5]], "relaxed_in": "r²SCAN", "starting_structure": "a calculated one from the Alexandria database"}, "values": {"filled_shells": {"Au 5d": {"electrons_per_atom": 9.6, "centre_eV": -4.77, "lower_mark_eV": -5.7, "upper_mark_eV": -3.7}, "Sn 5s": {"electrons_per_atom": 1.7, "centre_eV": -7.11, "lower_mark_eV": -9.2, "upper_mark_eV": -1.7}, "Sn 5p": {"electrons_per_atom": 2.6, "centre_eV": -3.43, "lower_mark_eV": -6.5, "upper_mark_eV": -0.4}, "Bi 6s": {"electrons_per_atom": 1.9, "centre_eV": -11.0, "lower_mark_eV": -12.1, "upper_mark_eV": -4.5}, "Bi 6p": {"electrons_per_atom": 3.2, "centre_eV": -3.18, "lower_mark_eV": -6.1, "upper_mark_eV": -0.4}}, "states_at_the_fermi_level_per_eV_per_atom": 0.43, "mean_states_per_eV_per_atom_in_ranges_from_the_fermi_level": {"−1.5 to 0 eV": 0.44, "−0.3 to 0 eV": 0.45, "0 to 0.3 eV": 0.41, "0 to 1.5 eV": 0.46}, "shares_at_the_fermi_level_percent": {"Bi 6p": 40, "Sn 5p": 31, "Au 5d": 11, "Sn 5s": 4, "Bi 6s": 1, "the rest": 13}, "states_at_the_fermi_level_per_eV_per_atom_of_its_element": {"Au 5d": 0.097, "Sn 5s": 0.066, "Sn 5p": 0.53, "Bi 6s": 0.017, "Bi 6p": 0.69}}, "ground_state": {"method": "r²SCAN", "program": "our DFT code", "energy_above_hull_meV_per_atom": 37, "magnetic_order": "none"}, "notes_on_the_results": {"notes": ["Within 1.5 eV of the Fermi level the density of states, per eV and atom and averaged over about 0.1 eV, is highest (0.49) at +1.15 eV. Within 1.5 eV of the Fermi level it is lowest (0.38) at the lower end of that range.", "The remaining notes are on the crystal's structure and ground state.", "Another structure of this formula, one from Alexandria in space group Pmmn, lies 37 meV per atom below the crystal."]}, "run_times": {"this_property": ["Our DFT code, r²SCAN single point with density of states (4 atoms, 10×10×10 k-mesh, 19×19×19 k-mesh for the density of states): 21 s on 16 vCPUs (Intel Xeon)."]}}